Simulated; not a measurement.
{"formula": "BaVS3", "space_group": "Cc", "property": "infrared spectrum", "method": {"name": "r²SCAN, from the harmonic vibrations at Γ and the Born charges, with those charges from Berry phases, and with the electronic permittivity in HSE06", "program": "dft", "known_error": "In our tests of r²SCAN on 200 measured infrared and Raman lines of 41 crystals, half of the frequencies were within 1.6% and nine in ten within 7%, soft ones worst, but no intensity was compared with a measurement; none of those tests was on a magnet."}, "notes": ["In our tests HSE06's electronic permittivity was 5% below the measured one in MnO, and 7 to 25% below PBEsol+U's in four oxides.", "By symmetry, the optical modes are 13A′ + 14A″, seen in both Raman and infrared spectra.", "Only a few kinds of bond are examined in naming a mode's motion, so it may also stretch others.", "The magnetic order has less symmetry than the atoms, and the modes are averaged over its domains, so any splitting that it causes is left out.", "The lines are at their harmonic, transverse frequencies. Stability away from Γ wasn't calculated. Intensities are areas, averaged over directions and for a mole of the formula as it's written. A relative one has the largest as 100. Brackets give the direction of the field that is absorbed. Only the main shares of the kinetic energy are given.", "The remaining notes are on the crystal's structure and ground state.", "r²SCAN can choose the wrong magnetic order, or give one to a crystal that really has none."], "caution": "The crystal's structure or ground state is in some doubt; see the notes after the results.", "structure": {"cell": {"a": 6.882, "b": 11.819, "c": 5.922, "beta": 99.84}, "sites": [["Ba", "4a", 0, 0.1703, 0], ["V", "4a", 0.0161, 0.457, 0.6855], ["S", "4a", 0.017, 0.2975, 0.5146], ["S", "4a", 0.2461, 0.4381, 0.0302], ["S", "4a", 0.2834, 0.0593, 0.4337]], "relaxed_in": "r²SCAN", "starting_structure": "a calculated one from the Materials Project"}, "values": {"infrared_active_lines": 27, "strongest_line_cm-1": 306, "its_intensity_km_per_mol": 408, "total_intensity_km_per_mol": 1635, "highest_polar_longitudinal_frequency_cm-1": 498, "lines": [{"frequency_cm-1": 50, "symmetry": "A″ (∥ b)", "relative_intensity": 3, "raman_active": true, "kinetic_energy": "Ba 74%, S 24%"}, {"frequency_cm-1": 61, "symmetry": "A′ (⊥ b)", "relative_intensity": 8, "raman_active": true, "kinetic_energy": "Ba 71%, S 19%"}, {"frequency_cm-1": 65, "symmetry": "A″ (∥ b)", "relative_intensity": 4, "raman_active": true, "kinetic_energy": "S 69%, Ba 28%"}, {"frequency_cm-1": 75, "symmetry": "A′ (⊥ b)", "relative_intensity": 9, "raman_active": true, "kinetic_energy": "Ba 65%, S 22%"}, {"frequency_cm-1": 82, "symmetry": "A″ (∥ b)", "relative_intensity": 9, "raman_active": true, "kinetic_energy": "Ba 76%, S 19%"}, {"frequency_cm-1": 92, "symmetry": "A″ (∥ b)", "relative_intensity": 21, "raman_active": true, "kinetic_energy": "Ba 64%, S 25%"}, {"frequency_cm-1": 99, "symmetry": "A′ (⊥ b)", "relative_intensity": 26, "raman_active": true, "kinetic_energy": "S 42%, Ba 39%, V 19%"}, {"frequency_cm-1": 111, "symmetry": "A′ (⊥ b)", "relative_intensity": 14, "raman_active": true, "kinetic_energy": "S 65%, Ba 24%"}, {"frequency_cm-1": 125, "symmetry": "A′ (⊥ b)", "relative_intensity": 1, "raman_active": true, "kinetic_energy": "S 90%"}, {"frequency_cm-1": 134, "symmetry": "A″ (∥ b)", "relative_intensity": 3, "raman_active": true, "kinetic_energy": "S 82%"}, {"frequency_cm-1": 153, "symmetry": "A″ (∥ b)", "relative_intensity": 0, "raman_active": true, "kinetic_energy": "S 75%, V 23%"}, {"frequency_cm-1": 179, "symmetry": "A′ (⊥ b)", "relative_intensity": 0, "raman_active": true, "kinetic_energy": "S 69%, V 30%"}, {"frequency_cm-1": 188, "symmetry": "A′ (⊥ b)", "relative_intensity": 0, "raman_active": true, "kinetic_energy": "S 90%"}, {"frequency_cm-1": 201, "symmetry": "A″ (∥ b)", "relative_intensity": 0, "raman_active": true, "kinetic_energy": "S 62%, V 38%"}, {"frequency_cm-1": 206, "symmetry": "A′ (⊥ b)", "relative_intensity": 0, "raman_active": true, "kinetic_energy": "S 96%"}, {"frequency_cm-1": 216, "symmetry": "A″ (∥ b)", "relative_intensity": 0, "raman_active": true, "kinetic_energy": "S 89%"}, {"frequency_cm-1": 247, "symmetry": "A′ (⊥ b)", "relative_intensity": 0, "raman_active": true, "kinetic_energy": "S 99%", "motion": "stretches V–S"}, {"frequency_cm-1": 252, "symmetry": "A″ (∥ b)", "relative_intensity": 0, "raman_active": true, "kinetic_energy": "S 64%, V 36%"}, {"frequency_cm-1": 278, "symmetry": "A″ (∥ b)", "relative_intensity": 0, "raman_active": true, "kinetic_energy": "S 99%", "motion": "stretches V–S"}, {"frequency_cm-1": 306, "symmetry": "A′ (⊥ b)", "relative_intensity": 100, "raman_active": true, "kinetic_energy": "V 58%, S 42%", "motion": "stretches V–S"}, {"frequency_cm-1": 316, "symmetry": "A″ (∥ b)", "relative_intensity": 3, "raman_active": true, "kinetic_energy": "S 72%, V 28%", "motion": "stretches V–S"}, {"frequency_cm-1": 324, "symmetry": "A″ (∥ b)", "relative_intensity": 1, "raman_active": true, "kinetic_energy": "S 85%", "motion": "stretches V–S"}, {"frequency_cm-1": 351, "symmetry": "A′ (⊥ b)", "relative_intensity": 0, "raman_active": true, "kinetic_energy": "S 91%", "motion": "stretches V–S"}, {"frequency_cm-1": 378, "symmetry": "A″ (∥ b)", "relative_intensity": 45, "raman_active": true, "kinetic_energy": "V 55%, S 45%", "motion": "stretches V–S"}, {"frequency_cm-1": 379, "symmetry": "A′ (⊥ b)", "relative_intensity": 58, "raman_active": true, "kinetic_energy": "V 58%, S 42%", "motion": "stretches V–S"}, {"frequency_cm-1": 461, "symmetry": "A′ (⊥ b)", "relative_intensity": 22, "raman_active": true, "kinetic_energy": "S 64%, V 36%", "motion": "stretches V–S"}, {"frequency_cm-1": 474, "symmetry": "A″ (∥ b)", "relative_intensity": 71, "raman_active": true, "kinetic_energy": "S 55%, V 45%", "motion": "stretches V–S"}]}, "ground_state": {"method": "r²SCAN", "program": "dft", "energy_above_hull_meV_per_atom": 6, "magnetic_order": "ferromagnetic"}, "notes_on_the_results": {"notes": ["The Born charges, as means over directions and each element's atoms, are 3.05 for Ba, 2.41 for V and −1.82 for S. A line's dipole needn't follow from the mean Born charges, since their principal values run from 1.63 to 3.01 for V and from −3.22 to −0.93 for S.", "The remaining notes are on the crystal's structure and ground state.", "The crystal's relaxation began in space group C222_1 with 10 atoms in the primitive cell, and didn't keep that symmetry.", "Without a U, the gap in r²SCAN of a compound with moments on an open d shell can be several times too narrow."]}, "run_times": {"this_property": ["r²SCAN finite-difference Γ-point phonons with their ground state (10 atoms, 210 k-points, spin-polarised): 22 min on 16 vCPUs (Intel Xeon).", "r²SCAN single point with Berry-phase polarisation, 61 runs (10 atoms, 252 k-points, spin-polarised): 32 to 85 s each on 16 vCPUs (Intel Xeon), summing to 53 min.", "HSE06 single point (10 atoms, 36 k-points, spin-polarised): 65 s on 16 vCPUs (Intel Xeon).", "HSE06 DFPT permittivity and Born charges with their ground state (10 atoms, 36 k-points, further k-points of its own for the field's response, spin-polarised): 11 min on 32 vCPUs (Intel Xeon).", "Together these used 26 vCPU-hours."]}}